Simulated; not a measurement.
{"formula": "Cu2MgSnSe4", "space_group": "I-4", "property": "point defect", "of": {"defect": "Li on Mg's site"}, "method": {"name": "HSE06 supercell at one k-point, with the atoms held where r²SCAN left them after a search in PBEsol, and corrected for its size", "program": "VASP 6.6.1, with our DFT code for the band gap and the permittivities, our DFT code for the step to the valence-band top, and pydefect 0.10.1 for the correction", "known_error": "Only two deep acceptors' levels were checked, which were 0.06 and 0.13 eV deeper than measured. Any check of this hybrid's levels against measurement, here or in the notes, used r²SCAN's step from the supercell's highest filled level to the valence-band top. None was repeated with the hybrid's own step, which is used here. That step is calculated in our DFT code, and is taken to be the same in VASP."}, "notes": ["Charges from +1 to −1 were calculated, in a supercell of 48 atoms whose images lie 10.8 Å apart. There, at one mean-value k-point, away from Γ, VASP relaxed eight defect structures with PBEsol, and then, with r²SCAN, the best at each charge that the defect held. A relaxation stops, often at its first step in the second functional, once it is predicted to gain under 4 meV more in the first or 8 meV in the second, and that gain is counted. One that runs out of steps may have up to 50 meV left. The size correction (after Kumagai and Oba) uses a static permittivity of 12.0 to 12.1 by axis, from our DFT code's perturbation theory with r²SCAN. That functional gives this crystal a direct gap of only 0.27 eV, so the permittivity is a rough one, from a coarse k-mesh that avoids the points of high symmetry.", "Only the nearest neighbours are listed, so longer bonds may be left out.", "The remaining notes are on the crystal's structure and ground state.", "r²SCAN puts Cu's and Ag's filled d levels too high, so such a compound's gap is typically 0.6 to 1.1 eV too narrow, and can close."], "caution": "Some of these results are doubtful; see the notes after them.", "values": {"host_band_gap_eV": 0.97, "stable_charges": [0, -1], "transition_levels": [{"charges": "0/-1", "above_valence_band_eV": null, "below_conduction_band_eV": null}]}, "structure": {"cell": {"a": 5.754, "c": 11.597}, "sites": [["Cu", "2a", 0, 0, 0], ["Cu", "2c", 0, 0.5, 0.25], ["Mg", "2b", 0, 0, 0.5], ["Sn", "2d", 0, 0.5, 0.75], ["Se", "8g", 0.2267, 0.25, 0.1239]], "relaxed_in": "r²SCAN", "starting_structure": "a calculated one from the Open Quantum Materials Database"}, "ground_state": {"method": "r²SCAN", "program": "our DFT code", "energy_above_hull_meV_per_atom": 21, "magnetic_order": "none"}, "notes_on_the_results": {"notes": ["VASP then ran HSE06 on two of the defect's structures and on the perfect cell, with the atoms held. Those are the states that were stable in r²SCAN or might become so, and the hybrid hasn't tested any other charge. The valence-band top is the perfect cell's highest level, moved by HSE06's own step from its k-point to the true top, and the gap of 1.0 eV is HSE06's by our DFT code. These values leave out spin–orbit coupling, which narrows the ground state's gap by 0.03 eV. The step from the perfect cell's highest filled level to the valence-band top is 0.28 eV, by two HSE06 runs in our DFT code on r²SCAN's structures: the perfect supercell at its one k-point, and the crystal's own cell on a k-mesh. Having only one k-point shifts that level, usually downwards through the exact exchange, and counting the step from it cancels that error.", "A carrier is widely spread in the hybrid. In so small a cell its exchange with itself and the size correction then make its level too deep, so that isn't settled. In our tests such acceptors came out 0.15 to 0.35 eV deeper than measured.", "As the Fermi level rises through the gap, the defect's charge goes from 0 to −1. (0/−1) isn't settled, and came out 0.05 eV above the valence-band top and 0.92 eV below the conduction-band bottom. No positive state was found to be stable in the gap.", "Counting from the valence-band top, the study from r²SCAN's energies, in the same gap, has (0/−1) shallow, about 0.049 eV from the valence-band top by a hydrogen-like model.", "At a charge of −1, it has 4 Se at 2.50 Å, where Mg had 4 Se at 2.57 Å. At a charge of 0, with one unpaired electron and 50% of the atoms' spin on four Cu and three Se, it has 4 Se at 2.51 Å, where Mg had 4 Se at 2.57 Å.", "At a charge of 0 a carrier has a wide orbital, which in so small a cell gains up to 0.11 eV too much by exchange with itself, so it may be bound that much less."]}, "run_times": {"this_property": ["Our DFT code, r²SCAN single point (8 atoms, 4×4×4 k-mesh): 11 s on 4 vCPUs (AMD EPYC).", "Our DFT code, HSE06 single point with band energies, 2 runs (8 atoms, 75 k-points): 57 s (bands at 1 k-point) and 78 s (bands at 3 k-points) on 16 vCPUs (AMD EPYC).", "Our DFT code, HSE06 single point (8 atoms, 75 k-points): 39 s on 16 vCPUs (AMD EPYC).", "Our DFT code, r²SCAN single point with band energies (8 atoms, 5×5×5 k-mesh, bands at 4 k-points): 13 s on 4 vCPUs (AMD EPYC).", "Our DFT code, r²SCAN DFPT permittivity and Born charges with their ground state (8 atoms, 4×4×4 k-mesh): 3.1 min on 16 vCPUs (AMD EPYC).", "Our DFT code, r²SCAN DFPT Γ-point phonons with their ground state (8 atoms, 4×4×4 k-mesh): 12 min on 16 vCPUs (AMD EPYC).", "pydefect, finite-size charge corrections, 8 runs: 2 to 3 s each on 4 vCPUs, summing to 17 s.", "Our DFT code, HSE06 single point of the perfect supercell for the step to the valence-band top (48 atoms, 1 k-point): 17 s on 16 vCPUs (Intel Xeon).", "Our DFT code, HSE06 single point with band edges for the step to the valence-band top (8 atoms, 125 k-points): 35 s on 16 vCPUs (Intel Xeon).", "Its runs, timed or not, include those on the perfect crystal, and the semilocal search for the defect's structures."]}}